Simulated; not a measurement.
{"formula": "MgNbPd6", "space_group": "P4/mmm", "property": "surface energy and work function", "of": {"face": "(1 0 1)", "terminations": ["2 Pd, with NbPd at 0.88 Å beneath it as cut", "MgPd, with 2 Pd at 0.88 Å beneath it as cut"]}, "method": {"name": "r²SCAN on a slab", "program": "dft", "known_error": "In our r²SCAN tests, work functions were 0.2 eV too low on average and up to 0.7 (37 faces of 16 crystals), and five elements' mean surface energies within 21% of measurement; compounds' are untested."}, "notes": ["The surface stress is rough: in our test on one face of a metal, it went from 0.8 to 1.9 N/m with the mesh and the thickness.", "The slab's two sides differ, so its energy and stress are their means, and any pair of numbers is in the order of the terminations.", "The slab is bare and stoichiometric. A learned potential (PET-OMat) chose its cut and starting positions, from which r²SCAN relaxed it, with its middle held. A reconstruction may have been missed, and no other thickness was tried."], "values": {"mean_surface_energy_J_per_m2": 1.96, "work_function_eV": [4.34, 3.99], "mean_tensile_surface_stress_averaged_over_directions_N_per_m": 1.6, "outer_atoms_move_out_from_slab_middle_A": [{"Pd": -0.06}, {"Mg": -0.13, "Pd": -0.1}]}, "structure": {"cell": {"a": 3.944, "c": 7.827}, "sites": [["Mg", "1a", 0, 0, 0], ["Nb", "1b", 0, 0, 0.5], ["Pd", "1c", 0.5, 0.5, 0], ["Pd", "1d", 0.5, 0.5, 0.5], ["Pd", "4i", 0, 0.5, 0.2564]], "relaxed_in": "r²SCAN", "starting_structure": "a calculated one from the Open Quantum Materials Database", "slab": {"atoms": 24, "thickness_A": 10.6, "surface_cell": {"a": 3.94, "b": 8.76, "gamma": 90.0}}}, "ground_state": {"method": "r²SCAN", "program": "dft", "energy_above_hull_meV_per_atom": 0, "magnetic_order": "none"}, "notes_on_the_results": {"notes": ["The cut breaks 28.9 Pd–Pd (2.74 to 2.81 Å), 17.4 Mg–Pd (2.79 to 2.81 Å) and 11.6 Nb–Pd (2.74 to 2.79 Å) bonds per nm², for the two new faces together.", "Another cut of this face gives 1.97 J/m², as the mean of its two sides.", "Another cut of this face gives 1.99 J/m²."]}, "run_times": {"this_property": ["The learned potential PET-OMat, first guess at the structure, which DFT may not use (8 atoms): 10 s on 4 vCPUs (AMD EPYC).", "The learned potential PET-OMat, screening and relaxations of candidate slabs, 3 runs (at most 112 atoms): from 20 s (1 face) to 2.0 min (13 faces) on 16 vCPUs, summing to 2.9 min.", "r²SCAN relaxation in a fixed cell, 5 runs (cell with vacuum): from 19 s (16 atoms, 100 k-points, 4 steps) to 3.0 min (48 atoms, 30 k-points, 6 steps) on 16 vCPUs (Intel Xeon), summing to 8.1 min.", "r²SCAN single point, 4 runs: from 27 s (8 atoms, 1,666 k-points) to 88 s (8 atoms, 1,862 k-points) on 4 vCPUs (Intel Xeon), summing to 3.1 min.", "r²SCAN single point, 6 runs: from 30 s (16 atoms, 1,064 k-points) to 3.2 min (48 atoms, 56 k-points, cell with vacuum) on 16 vCPUs (Intel Xeon), summing to 8.5 min.", "Together these used 5.4 vCPU-hours.", "These runs were for 5 cuts of its faces together."]}}